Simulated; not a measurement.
{"formula": "Ac3NiAl2O9", "space_group": "P-3m1", "property": "band gap", "method": {"name": "HSE06, without phonons or spin–orbit coupling", "program": "The DFT code, with its own PAW data", "known_error": "In our tests on 44 magnetic insulators of 3d metals, HSE06 missed the measured gap, mostly an edge of absorption, by 0.7 eV on average, and was usually too wide."}, "notes": ["HSE06 can hold up moments and open a false gap in a compound that is really a metal, as many with one d electron or a mixed valence are.", "HSE06 with spin–orbit coupling isn't set up here for magnets.", "Spin–orbit coupling, which is left out, may change this gap.", "The remaining notes are on the crystal's structure and ground state.", "r²SCAN+U can choose the wrong magnetic order, or give one to a crystal that really has none."], "caution": "The crystal's structure or ground state is in some doubt; see the notes after the results.", "values": {"band_gap_eV": 0.69, "gap_type": null, "least_direct_gap_eV": null, "band_gap_with_spin_orbit_eV": null, "sizes_of_the_largest_moments_within_atomic_spheres_μB": {"Ni": 1.08}}, "structure": {"cell": {"a": 5.482, "c": 6.744}, "sites": [["Ni", "1a", 0, 0, 0], ["Al", "2d", "1/3", "2/3", 0.3417], ["Ac", "1b", 0, 0, 0.5], ["Ac", "2d", "1/3", "2/3", 0.8398], ["O", "3f", 0.5, 0, 0.5], ["O", "6i", 0.1706, 0.8294, 0.1707]], "relaxed_in": "r²SCAN+U (U = 2.4 eV on Ni)", "starting_structure": "a calculated one from the Alexandria database"}, "ground_state": {"method": "r²SCAN+U", "program": "dft", "energy_above_hull_meV_per_atom": 30, "band_gap_eV": 0.0, "band_gap_with_spin_orbit_eV": 0.0, "magnetic_order": "ferromagnetic", "kind_of_order_is_decided_in_this_method": false}, "notes_on_the_results": {"notes": ["By itself the majority spin has a gap of 0.69 eV, and the minority spin one of 3.92.", "The band edges were sought over the whole zone, but the least direct gap wasn't.", "HSE06's state is the lowest that the DFT code found in a search among other orbitals, spin states and valences, in the ground state's cell and magnetic order.", "It lies 8.4 meV per atom below the state that HSE06 reaches without a search, which has no gap.", "Its orbitals appear to be complex ones, which carry currents even without spin–orbit coupling, since the DFT code gave up the symmetry between k and −k for them.", "Exact exchange can favour those in a structure that is held symmetric, whereas a distortion might favour real orbitals, with another gap.", "The search can miss a lower state, and doesn't try orders of the charges or orbitals that need a larger cell.", "The gap is from a k-mesh of 100 points, and changes by under 1% on one of 294.", "The structure was relaxed as a metal's, since r²SCAN+U leaves it no gap.", "The remaining notes are on the crystal's structure and ground state.", "The magnetic order is undecided, since the lowest states are too close to rank with confidence.", "The ground state's Fermi level lies about 0.3 eV below a gap of about 2.5 eV, with 1 hole between them for every 15 atoms.", "The crystal comes out as a metal with its U, which suits insulators: a U favours moments, and an order of charges or orbitals that would open a gap can be missed."]}, "run_times": {"this_property": ["HSE06 single point (15 atoms, 100 k-points, spin-polarised): 48 s on 16 vCPUs (Intel Xeon).", "HSE06 search for a lower state of the electrons (15 atoms, 100 k-points, spin-polarised): 16 min on 16 vCPUs (Intel Xeon).", "HSE06 single point with a search for the band edges (15 atoms, 100 k-points, spin-polarised): 3.5 min on 16 vCPUs (Intel Xeon).", "HSE06 single point with a search for the band edges, on a denser k-mesh (15 atoms, 294 k-points, spin-polarised): 6.6 min on 16 vCPUs (Intel Xeon).", "Together these used 7.1 vCPU-hours."]}}